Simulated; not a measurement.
{"formula": "HfO2", "space_group": "Pca2_1", "property": "a dopant's or impurity's charge states, levels and formation energy", "of": {"defect": "interstitial F"}, "series": ["Guests between the atoms in HfO2 (Pca2_1)", "F between the atoms in different crystals"], "results": {"r²SCAN": {"method": {"name": "r²SCAN supercell at one k-point, searched from several starting structures in PBEsol, with more supplied afterwards, corrected for its size, and set against HSE06's band edges, with the energies of the states that are stable or nearly so from a larger supercell of 192 atoms", "program": "VASP 6.6.1 for the supercells and the alignment of the band edges, and our DFT code for the host's permittivities, gap in HSE06 and competing phases, with our own scripts for the search, the relaxations and the size correction", "known_error": "As it's run here, against 10 measured levels of interstitials (all in Si or Ge), this method was 0.08 eV off on average, or 7% of the gap (18% at worst), where guessing mid-gap is 27% off. Any that it didn't find in the gap (2) count as at its edge. That passed our mark. The tests of the method as it's run here weren't blind: the calculation, and our rules for which values count, were refined after results on those cases had been seen, though nothing was fitted to them. Formation energies were checked only for 8 interstitial 3d metals in Si, and were 0.43 eV (16%) from measured ones on average, and mostly too low.", "formation_energies": "They are VASP's, all raised by 0.12 eV, which is our DFT code's difference from it on single points at a charge of −1, each with its own elements. That is because VASP's PAW files here are lighter."}, "values": {"host_band_gap_in_HSE06_eV": 6.08, "stable_charges": [1, -1], "transition_levels": [{"charges": "+1/-1", "above_valence_band_eV": 1.75, "below_conduction_band_eV": 4.33}], "formation_energy_with_fermi_level_at_valence_band_top_eV": {"+1": 0.68, "0": 2.75, "-1": 4.18}, "formation_energy_with_fermi_level_in_mid_gap_eV": 1.14, "growth_for_these_energies": {"favours_the_defect": "most", "chemical_potentials_from_elements_at_0_K_eV": {"F": -2.81}, "in_equilibrium_with": ["O₂ gas at 1000 K and 1 bar", "solid HfF₄ from the Materials Project"]}, "capture_of_a_carrier": {"charge_before": 0, "captures": "electron", "zero_phonon_line_eV": 4.65, "relaxation_energy_eV": 1.58, "mean_phonon_energy_meV": 60, "huang_rhys_factor": null, "classical_barrier_to_nonradiative_capture_eV": 1.5, "emission_peak_if_radiative_eV": 3.07, "emission_width_at_300_K_eV": 0.8}, "further_charges_may_be_stable": true}, "bader_charges": {"method": "Bader's partition of r²SCAN's density in our DFT code, on VASP's structures and spins, in units of e. They are usually much smaller than formal charges.", "by_the_cell's_charge": {"+1": {"guest": -0.81, "nearest_neighbours": [{"element": "Hf", "count": 3, "mean_charge": 2.74, "in_the_perfect_crystal": 2.74}, {"element": "O", "count": 3, "mean_charge": -1.15, "in_the_perfect_crystal": -1.37}]}, "−1": {"guest": -0.8, "nearest_neighbours": [{"element": "Hf", "count": 3, "mean_charge": 2.74, "in_the_perfect_crystal": 2.74}, {"element": "O", "count": 7, "mean_charge": -1.36, "in_the_perfect_crystal": -1.37}]}}}, "second_code": {"method": "Our DFT code repeated the stable states in r²SCAN as single points on VASP's structures and spins, with its own PAW files and its own energies of the elements. It then searched each for a lower electronic state, with the spin free and the atoms held. The structures, the band edges, any change in a larger supercell and any hydrogen-like estimate are taken from the first calculation, so those aren't checked.", "levels_above_valence_band": {"(+1/−1)": {"VASP_eV": 1.75, "dft_eV": 1.77, "difference_as_percent_of_the_gap": 0.3}}, "formation_energy_from_the_elements_in_mid_gap": {"VASP_eV": -1.79, "dft_eV": -1.67, "difference_as_percent": 6.9}, "search_by_charge": {"+1": "It found no state more than 0.05 eV lower.", "−1": "It found no state more than 0.05 eV lower."}}}, "HSE06": {"method": {"name": "HSE06 supercell at one k-point, with the atoms relaxed from where r²SCAN left them after a search in PBEsol, and from the structures that were supplied afterwards, and corrected for its size, with r²SCAN's changes of energy in a larger supercell of 192 atoms", "program": "Our DFT code, after the semilocal runs in VASP 6.6.1, with our own scripts for the search, the relaxations and the size correction", "known_error": "As it's run here, against 9 measured levels of interstitials (all in Si or Ge), this method was 0.13 eV off on average, or 12% of the gap (28% at worst), where guessing mid-gap is 26% off. Any that it didn't find in the gap (2) count as at its edge. That missed our pass mark, since it lacked over a fifth of the levels. It gave no value for 1 more. The tests of the method as it's run here weren't blind: the calculation, and our rules for which values count, were refined after results on those cases had been seen, though nothing was fitted to them."}, "values": {"host_band_gap_eV": 6.09, "stable_charges": [1, -1], "transition_levels": [{"charges": "+1/-1", "above_valence_band_eV": 1.89, "below_conduction_band_eV": 4.2}], "further_charges_may_be_stable": true}}, "DD-RSH-CAM": {"method": {"name": "DD-RSH-CAM supercell at one k-point, with the atoms relaxed from where r²SCAN left them after a search in PBEsol, and from the structures that were supplied afterwards, and corrected for its size, with r²SCAN's changes of energy in a larger supercell of 192 atoms", "program": "Our DFT code, after the semilocal runs in VASP 6.6.1, with our own scripts for the search, the relaxations and the size correction", "known_error": "As it's run here, against 9 measured levels of interstitials (all in Si or Ge), this method was 0.23 eV off on average, or 20% of the gap (54% at worst), and mostly too high, where guessing mid-gap is 26% off. Any that it didn't find in the gap (2) count as at its edge. That missed our pass mark, since it lacked over a fifth of the levels. It gave no value for 1 more. The tests of the method as it's run here weren't blind: the calculation, and our rules for which values count, were refined after results on those cases had been seen, though nothing was fitted to them."}, "values": {"host_band_gap_eV": 7.12, "stable_charges": [1, -1], "transition_levels": [{"charges": "+1/-1", "above_valence_band_eV": 2.59, "below_conduction_band_eV": 4.54}], "further_charges_may_be_stable": true}}}, "agreement": "The functionals r²SCAN, HSE06 and DD-RSH-CAM agree that this defect can turn positive (a donor level) or negative (an acceptor level), and that it is stable at a charge of +1 and −1. A level counts here however deep it is, and needn't dope the crystal. Further charges may be stable in each. The one level that can be compared is (+1/−1): r²SCAN, HSE06 and DD-RSH-CAM put it 29%, 31% and 36% of the way up their gaps, and differ by 7% of the gap. These results aren't independent: they share the structures that were supplied, the hybrids otherwise start from r²SCAN's structures and spins, or from each other's, and try no other charge, and r²SCAN takes HSE06's band edges.", "formation_energy_from_the_elements_in_mid_gap": {"about": "The guest comes from its element at 0 K, and any atom that it replaces returns to its own, so no compound limits their chemical potentials. The Fermi level is in the middle of HSE06's gap, and each method has its own lowest charge there. The elements have r²SCAN's structures and magnetic orders in each method, but for weak moments and moves worth under 0.05 eV, and any change that r²SCAN found in a larger supercell is added in each. Unless it's noted otherwise, the r²SCAN and rev-vdW-DF2 values are VASP's, shifted by our DFT code's difference from it on single points in r²SCAN. The HSE06 value comes from the same code and supercells as its levels, with no dispersion forces. The rev-vdW-DF2 value comes from single points in VASP on r²SCAN's structures and spins, at each charge within 0.5 eV of the lowest in r²SCAN. HSE06's and rev-vdW-DF2's formation energies haven't been checked against measurements.", "r²SCAN": {"program": "VASP, shifted towards our DFT code", "charge": -1, "energy_eV": -1.67}, "HSE06": {"program": "our DFT code", "charge": -1, "energy_eV": -1.32, "by_charge_with_fermi_level_at_valence_band_top_eV": {"+1": -2.06, "−1": 1.73}}, "rev-vdW-DF2": {"program": "VASP, shifted towards our DFT code", "charge": -1, "energy_eV": -1.6}, "agreement": {"on_the_sign": "they agree", "spread_eV": 0.35, "spread_as_percent_of_the_mean_size": 23}}, "explaining_quantities": {"about": "These are for the first supercell, and the charges that came out stable, except those whose energy is only an estimate. Each functional relaxes from the last one's structure, and stops once it's predicted to gain under 8 meV more (16 in r²SCAN, after its first step), so distances may be a few hundredths of an Å off its own minimum, or still the last one's. One k-point can split bonds that should be equal, by as much as 6% for a soft centre in a narrow gap, and so a splitting of that size doesn't show a real distortion. A guest's move off its site may be false too. Orbitals are Kohn–Sham ones at the supercell's one k-point, which misses the band edges, and count from that functional's own valence-band top with no correction for the cell's charge, so they aren't transition levels. The nearest atoms needn't all be bonded.", "host_band_edges_on_r²SCAN's_structure_with_the_mean_potentials_aligned": {"r²SCAN": {"valence_band_top_eV": 0.0, "conduction_band_bottom_eV": 4.9}, "HSE06": {"valence_band_top_eV": -0.73, "conduction_band_bottom_eV": 5.36}}, "host_static_permittivity_in_r²SCAN_principal_values": [19.2, 22.0, 23.7], "r²SCAN": {"moments_and_shares": "within VASP's atomic spheres", "by_charge": {"+1": {"nearest_atoms_Å": {"Hf": [2.17, 2.17, 2.35], "O": [2.43, 2.51, 2.62, 2.69]}, "largest_move_of_a_host_atom_Å": 2.29, "the_cell's_moment_μB": 0, "highest_filled_orbital": {"eV": -0.02, "percent_on_the_guest": 1}, "lowest_empty_orbital": {"eV": 4.67, "percent_on_the_guest": 0}}, "-1": {"no_atom_moved_in_this_functional": true, "nearest_atoms_Å": {"Hf": [2.15, 2.24, 2.29], "O": [2.21, 2.31, 2.33, 2.39, 2.39, 2.6, 2.61]}, "largest_move_of_a_host_atom_Å": 0.85, "the_cell's_moment_μB": 0, "highest_filled_orbital": {"eV": -0.12, "percent_on_the_guest": 0}, "lowest_empty_orbital": {"eV": 4.96, "percent_on_the_guest": 0}}}}, "HSE06": {"moments_and_shares": "Hirshfeld's and Voronoi's, in our DFT code", "by_charge": {"+1": {"nearest_atoms_Å": {"Hf": [2.17, 2.17, 2.35], "O": [2.43, 2.51, 2.63, 2.7]}, "largest_move_of_a_host_atom_Å": 2.3, "the_cell's_moment_μB": 0, "highest_filled_orbital": {"eV": -0.02, "percent_on_the_guest": 1}, "lowest_empty_orbital": {"eV": 6.13, "percent_on_the_guest": 0}}, "-1": {"nearest_atoms_Å": {"Hf": [2.16, 2.25, 2.3], "O": [2.21, 2.32, 2.34, 2.39, 2.39, 2.59, 2.6]}, "largest_move_of_a_host_atom_Å": 0.85, "the_cell's_moment_μB": 0, "highest_filled_orbital": {"eV": -0.12, "percent_on_the_guest": 0}, "lowest_empty_orbital": {"eV": 6.15, "percent_on_the_guest": 1}}}}, "DD-RSH-CAM": {"moments_and_shares": "Hirshfeld's and Voronoi's, in our DFT code", "by_charge": {"+1": {"nearest_atoms_Å": {"Hf": [2.16, 2.16, 2.36], "O": [2.42, 2.5, 2.61, 2.69]}, "largest_move_of_a_host_atom_Å": 2.29, "the_cell's_moment_μB": 0, "highest_filled_orbital": {"eV": -0.05, "percent_on_the_guest": 0}, "lowest_empty_orbital": {"eV": 7.17, "percent_on_the_guest": 0}}, "-1": {"nearest_atoms_Å": {"Hf": [2.15, 2.25, 2.3], "O": [2.2, 2.32, 2.33, 2.38, 2.39, 2.59, 2.6]}, "largest_move_of_a_host_atom_Å": 0.83, "the_cell's_moment_μB": 0, "highest_filled_orbital": {"eV": -0.13, "percent_on_the_guest": 0}, "lowest_empty_orbital": {"eV": 7.18, "percent_on_the_guest": 0}}}}}, "structure": {"host": {"relaxed_in": "r²SCAN", "relaxed_by": "our DFT code", "cell": {"a": 5.246, "b": 5.03, "c": 5.059}, "sites": [["Hf", "4a", 0.0325, 0.2329, 0], ["O", "4a", 0.1329, 0.4299, 0.3604], ["O", "4a", 0.2322, 0.9611, 0.75]], "starting_structure": "a calculated one from the Materials Project"}, "defect_in_r²SCAN": {"supercell_vectors_Å": [[10.492, 0.0, 0.0], [5.246, -10.06, 0.0], [5.246, 0.0, -10.118]], "the_16_nearest_atoms_from_the_guest_by_charge_Å": {"+1": [["Hf", -0.53, -1.08, -1.8], ["Hf", -0.84, 1.77, 0.93], ["Hf", 1.94, -1.14, 0.71], ["O", 1.36, 0.42, 1.97], ["O", 0.76, -2.34, -0.48], ["O", -2.52, 0.69, 0.17], ["O", 1.25, -0.04, -2.39], ["O", -1.83, -1.97, -0.42], ["O", 0.75, 2.6, -0.37], ["O", 2.72, 0.6, 0.01], ["O", -1.34, 0.68, -2.37], ["O", -1.32, 0.68, 2.66], ["O", 0.55, -2.2, 2.07], ["Hf", 2.15, 1.66, -1.7], ["Hf", -0.83, -3.34, 0.87], ["O", 1.18, 0.0, 3.36]], "-1": [["Hf", 0.05, -0.36, 2.12], ["O", -0.76, 1.13, -1.74], ["Hf", -2.19, -0.35, -0.34], ["Hf", 0.37, 2.23, -0.38], ["O", 0.92, 1.43, 1.57], ["O", -1.04, -1.87, 0.92], ["O", -1.76, 0.61, 1.5], ["O", 1.72, -1.43, 0.87], ["O", 1.43, -1.32, -1.72], ["O", -1.17, -1.62, -1.67], ["O", 2.1, 1.28, -1.12], ["Hf", 0.4, -2.67, -0.4], ["Hf", 0.02, -0.33, -3.02], ["Hf", 3.03, -0.39, -0.41], ["O", -1.0, 3.27, 0.85], ["O", -3.14, 1.3, -1.03]]}}}, "notes": {"on all the methods": ["Charges from +1 to −1 were calculated, in a supercell of 96 atoms whose images lie 10.5 Å apart. There, at one mean-value k-point, away from Γ, VASP relaxed 57 defect structures with PBEsol, and then, with r²SCAN, the best at each charge that the defect held. A relaxation stops, often at its first step in the second functional, once it is predicted to gain under 4 meV more in the first or 8 meV in the second (16 after its first step), and that gain is counted. One that runs out of steps may have up to 50 meV left. The size correction (after Kumagai and Oba) uses a static permittivity of 19 to 24 by axis. Of the structures in PBEsol, 36 began from random places, at charges of +1, 0 and −1. Where PBEsol left other forms near the best there, the lowest few were relaxed in r²SCAN too. Last, four in PBEsol began from the best structure of a nearby charge. That stage found no clearly lower state that is counted. Since the first supercell's size can decide between close structures, one more of them, at a charge of +1, was relaxed in r²SCAN in a larger one too. No clearly lower state came of that. After all that, one more structure was supplied, since other runs of ours suggested a lower state or a further stable charge. At +1 there was one that we had reached by relaxations, at this charge or others, from a starting structure with the guest in a host atom's place and that atom beside it. That one was relaxed in r²SCAN in the first supercell and, if it was sound there, in the larger one, which decides. That lowered r²SCAN's own state by 0.33 eV at +1. Each form that we had reached so was also tried in PBEsol at any nearby charge where it seemed promising, and only the best were supplied.", "The search didn't go past a charge of +1, at which two O are bonded to each other. Such a state can often take a further hole, so a higher charge may be stable.", "But for what was supplied, only its likeliest places and some random ones were calculated, so a lower one may have been missed.", "A guest that takes a host atom's site, and leaves that atom between the others, can count as this defect too, but the search often misses such forms. The values aren't compared with those of the two as separate defects, which may cost less.", "At a charge of +1 it has in effect taken one O's site in the first supercell, so the atom without a site is the host's.", "Only the nearest neighbours are listed, so longer bonds may be left out.", "Every value leaves out spin–orbit coupling, which in r²SCAN narrows the host's gap by 0.05 eV (1%).", "The host was relaxed with its symmetry kept. On a coarser k-mesh that both codes took, VASP's gap with the supercell's PAW files differs from our DFT code's in HSE06 by −0.092 eV (−1.5%), and in DD-RSH-CAM by −0.169 eV (−2.4%). The conduction-band bottom is set by our DFT code's gap, so depths below it from VASP's cells would change by as much against VASP's own.", "DD-RSH-CAM's share of exact exchange comes from the electronic permittivity in r²SCAN, and wasn't made self-consistent. Fitted to the screening in the random-phase approximation on r²SCAN's bands, its inverse range is 1.53 Å⁻¹.", "The search can still miss a lower structure. In 91 settled defects of a random sample, twelve further random starting structures at each charge that they held lowered the least energy at some Fermi level by over 0.1 eV in 11, in r²SCAN's first supercell. The median of those falls was 0.4 eV (17% of the gap), and the largest 1.9 eV. Counting unstable charges too, 27 of 424 states fell by over 0.1 eV. This record's values include no such further random structures.", "To scale any error here, 0.1 eV is 1.6% of this crystal's gap in HSE06. The tests and other runs of ours that the methods' notes cite mostly used earlier builds of the programs."], "on r²SCAN": ["Aligned by the mean electrostatic potential, HSE06's valence-band top lies 0.73 eV below r²SCAN's, and its conduction-band bottom 0.46 eV above r²SCAN's, whose gap is 4.90 eV with the supercell's settings. Unless it is said below, a deep level stays put while those edges move, so its depth changes by that edge's shift.", "With r²SCAN, VASP also relaxed the states that are stable or nearly so in a larger supercell, of 192 atoms whose images lie 14.3 Å apart, and corrected them likewise. That changed their energies by +0.01 eV at +1, −0.06 eV at 0 and 0.00 eV at −1. The results include those changes, while the structures and the relaxation that follows a capture are the first cell's. Any other charge takes the change of the nearest one that was repeated. Counting from the valence-band top, the first cell alone gave (+1/−1) at 1.75 eV.", "The level (+1/−1) takes more than one electron at once (negative U), and there the charge 0 lies 0.31 eV higher.", "At a charge of −1, it has 3 Hf at 2.15 to 2.29 Å and 7 O at 2.21 to 2.61 Å, and one O atom has moved 0.8 Å away from it. At a charge of +1, it has 3 Hf at 2.17 to 2.35 Å and 3 O at 2.43 to 2.62 Å, and one O atom has moved 2.3 Å away from it, and two O have formed a bond of 1.47 Å.", "From its element at 0 K, whatever else that would form, it costs 2.81 eV less.", "At a charge of 0 the defect can capture an electron from the conduction-band bottom, which frees 4.65 eV. The atoms then move, by 10.0 amu^½ Å in mass-weighted distance, and give 1.58 eV to phonons, so the emission peaks at 3.07 eV. Of that relaxation, 0.33 eV is the correction for the cell's size, mostly for the ions' polarisation beyond it. The motion and its forces are only those within the cell. By the forces that set off that motion, the phonons' mean energy is 60 meV. That makes the band 0.72 eV wide at half its height in the cold, and 0.80 eV at 300 K. The two states' parabolas cross 1.5 eV up, which is the classical barrier to capture without light. Any error in HSE06's gap passes into these energies. This capture is at the level (0/−1), 1.44 eV above the valence-band top and 4.65 eV below the conduction-band bottom. That isn't among the levels above, since the state at a charge of 0 misses being stable by 0.31 eV where it comes nearest. In that state, with one unpaired electron and 85% of the atoms' spin on two O, it has 3 Hf at 2.10 to 2.51 Å and 4 O at 2.23 to 2.39 Å, and one O atom has moved 1.2 Å away from it. Stiff modes rule the phonons' mean energy, and far softer ones the atoms' motion, so that Huang–Rhys factor can't be trusted. The electron is taken from its band's edge, though by this method it first traps itself in this crystal, by 0.36 eV, which would lower the zero-phonon line by as much. In our tests of an earlier version of this method in GaN, emission peaks were 0.15 to 0.9 eV too low, or 4 to 26% of its gap.", "F₂ and O₂ are taken as no richer than at 1000 K and 1 bar, and all else is at 0 K. With the Fermi level less than 1.90 eV below the conduction-band bottom its energy is below zero, so it would form until it had pushed the Fermi level back.", "HSE06 often makes so wide a gap too narrow, by a few tenths of an eV or, in the widest, by over 2 eV, so levels may lie further from one edge or both than is given, and one just inside the true gap may be missed. The edges' error also passes into the formation energies of charged states, and of those with a shallow or localised carrier.", "The chemical potentials rest on energies at 0 K in r²SCAN, by our DFT code, of the elements, the host and any competing phases, each relaxed within its symmetry and searched for lower magnetic states in small cells. Those phases were picked from lists of known and predicted crystals by earlier calculations and learned potentials' estimates, so one may have been missed. Unmeasured cells that seem to be only the host with a little of the guest weren't counted.", "Between the charges +1 and −1 this F's Bader charge changes by only 0.01 e, so the carriers that make that difference probably lie mostly on the host's atoms."], "on HSE06": ["Our DFT code then relaxed the perfect cell and four of the defect's structures in HSE06, on the same lattice. The perfect cell's atoms moved by up to 0.01 Å, which gained 0.01 eV, and the defect's structures were given the same moves beforehand. The valence-band top and the gap of 6.09 eV are HSE06's by our DFT code for the crystal's own cell, whose atoms were relaxed likewise, but on a k-mesh and with its symmetry kept. That widened the gap by 0.01 eV.", "At each structure's end our DFT code searched for a lower electronic state, with the net spin free. The atoms were held in that search, so it can miss a state that is lower only once they have moved. For the states that count it found none more than 0.03 eV lower.", "Last, this hybrid relaxed the defect straight from each supplied structure. At +1 that gave the state that counts, whose gain on relaxing is from there.", "With r²SCAN, VASP also relaxed the states that are stable or nearly so in a larger supercell, of 192 atoms whose images lie 14.3 Å apart, and corrected them likewise. That changed their energies by +0.01 eV at +1, −0.06 eV at 0 and 0.00 eV at −1. HSE06 wasn't run in that cell, and its energies at those charges are given the same changes. Any other charge takes the change of the nearest one that was repeated.", "As the Fermi level rises through the gap, the defect's charge goes from +1 to −1. (+1/−1) lies 1.89 eV above the valence-band top and 4.20 eV below the conduction-band bottom. It takes more than one electron at once (negative U), and there the charge 0 lies 0.49 eV higher.", "Counting from the valence-band top, the study from r²SCAN's energies, in HSE06's gap of 6.08 eV on r²SCAN's structure, has (+1/−1) at 1.75 eV.", "At a charge of −1, it has 3 Hf at 2.16 to 2.30 Å and 7 O at 2.21 to 2.60 Å, and one O atom has moved 0.8 Å away from it. At a charge of +1, it has 3 Hf at 2.17 to 2.35 Å and 3 O at 2.43 to 2.63 Å, and one O atom has moved 2.3 Å away from it, and two O have formed a bond of 1.44 Å.", "The defect's own relaxation in HSE06 gained 0.04 eV at +1, 0.01 eV at 0 and 0.01 eV at −1.", "The following capture's numbers are only for information, and aren't settled, since one of its two states isn't counted as stable. At a charge of 0 the defect can capture an electron from the conduction-band bottom, which frees 4.69 eV. The atoms then move, by 9.9 amu^½ Å in mass-weighted distance, and give 1.90 eV to phonons, so the emission peaks at 2.79 eV. Of that relaxation, 0.34 eV is the correction for the cell's size, mostly for the ions' polarisation beyond it. The motion and its forces are only those within the cell. By the forces that set off that motion, the phonons' mean energy is 63 meV, and so the Huang–Rhys factor is 30. That makes the band 0.81 eV wide at half its height in the cold, and 0.89 eV at 300 K. The two states' parabolas cross 1.0 eV up, which is the classical barrier to capture without light. Any error in HSE06's gap passes into these energies. This capture is at the level (0/−1), 1.40 eV above the valence-band top and 4.69 eV below the conduction-band bottom. That isn't among the levels above, since the state at a charge of 0 misses being stable by 0.49 eV where it comes nearest. In that state, with one unpaired electron and 90% of the atoms' spin on two O, it has 3 Hf at 2.11 to 2.52 Å and 4 O at 2.23 to 2.40 Å, and one O atom has moved 1.2 Å away from it.", "HSE06 often makes so wide a gap too narrow, by a few tenths of an eV or, in the widest, by over 2 eV, so levels may lie further from one edge or both than is given, and one just inside the true gap may be missed."], "on DD-RSH-CAM": ["Our DFT code then relaxed the perfect cell and four of the defect's structures in DD-RSH-CAM, on the same lattice. The perfect cell's atoms moved by up to 0.01 Å, which gained 0.03 eV, and the defect's structures were given the same moves beforehand. The valence-band top and the gap of 7.12 eV are DD-RSH-CAM's by our DFT code for the crystal's own cell, whose atoms were relaxed likewise, but on a k-mesh and with its symmetry kept. That widened the gap by 0.03 eV. DD-RSH-CAM's share of exact exchange falls from 100% at short range to 21% at long range, which is the inverse of the crystal's electronic permittivity, and is half way between at 0.3 Å. Where a band edge is made of d levels whose shell isn't full, DD-RSH-CAM's gap can be far too wide: by 1 to 3 eV in the monoxides from MnO to NiO (Liu et al., 2020, J. Phys.: Condens. Matter 32, 015502). In our tests it is 0.7 eV too wide in TiO₂, whose shell is empty, and in LiCoO₂, whose cobalt has no moment, it is 6.5 eV where HSE06 gives 4.2.", "At each structure's end our DFT code searched for a lower electronic state, with the net spin free. The atoms were held in that search, so it can miss a state that is lower only once they have moved. For the states that count it found none more than 0.03 eV lower.", "Last, this hybrid relaxed the defect straight from each supplied structure. At +1 that gave the state that counts, whose gain on relaxing is from there.", "With r²SCAN, VASP also relaxed the states that are stable or nearly so in a larger supercell, of 192 atoms whose images lie 14.3 Å apart, and corrected them likewise. That changed their energies by +0.01 eV at +1, −0.06 eV at 0 and 0.00 eV at −1. DD-RSH-CAM wasn't run in that cell, and its energies at those charges are given the same changes. Any other charge takes the change of the nearest one that was repeated.", "As the Fermi level rises through the gap, the defect's charge goes from +1 to −1. (+1/−1) lies 2.59 eV above the valence-band top and 4.54 eV below the conduction-band bottom. It takes more than one electron at once (negative U), and there the charge 0 lies 0.44 eV higher.", "Counting from the valence-band top, the study from r²SCAN's energies, in HSE06's gap of 6.1 eV, has (+1/−1) at 1.75 eV. That puts (+1/−1) 4.33 eV below HSE06's conduction-band bottom.", "At a charge of −1, it has 3 Hf at 2.15 to 2.30 Å and 7 O at 2.20 to 2.60 Å, and one O atom has moved 0.8 Å away from it. At a charge of +1, it has 3 Hf at 2.16 to 2.36 Å and 3 O at 2.42 to 2.61 Å, and one O atom has moved 2.3 Å away from it, and two O have formed a bond of 1.41 Å.", "The defect's own relaxation in DD-RSH-CAM gained 0.07 eV at +1, 0.02 eV at 0 and 0.01 eV at −1.", "The following capture's numbers are only for information, and aren't settled, since one of its two states isn't counted as stable. At a charge of 0 the defect can capture an electron from the conduction-band bottom, which frees 4.97 eV. The atoms then move, by 9.8 amu^½ Å in mass-weighted distance, and give 1.96 eV to phonons, so the emission peaks at 3.01 eV. Of that relaxation, 0.34 eV is the correction for the cell's size, mostly for the ions' polarisation beyond it. The motion and its forces are only those within the cell. By the forces that set off that motion, the phonons' mean energy is 65 meV, and so the Huang–Rhys factor is 30. That makes the band 0.84 eV wide at half its height in the cold, and 0.91 eV at 300 K. The two states' parabolas cross 1.2 eV up, which is the classical barrier to capture without light. Any error in DD-RSH-CAM's gap passes into these energies. This capture is at the level (0/−1), 2.15 eV above the valence-band top and 4.97 eV below the conduction-band bottom. That isn't among the levels above, since the state at a charge of 0 misses being stable by 0.44 eV where it comes nearest. In that state, with one unpaired electron and 91% of the atoms' spin on two O, it has 3 Hf at 2.10 to 2.52 Å and 4 O at 2.23 to 2.40 Å, and one O atom has moved 1.2 Å away from it."]}, "run_times": ["HSE06 single point, with a search for lower states, in our DFT code, 2 runs (96 to 97 atoms): 11 to 19 s each on one H200.", "HSE06 relaxation, with a search for lower states, in our DFT code, 4 runs (96 to 97 atoms): 15 to 29 s each on one H200.", "HSE06 band edges of the host in our DFT code (12 atoms): 23 s on 16 vCPUs (AMD EPYC).", "HSE06 relaxation of the host's own cell in our DFT code (12 atoms): 108 s on 8 vCPUs (Intel Xeon).", "HSE06 band edges of the host in our DFT code (12 atoms): 85 s on 8 vCPUs (Intel Xeon).", "DD-RSH-CAM single point, with a search for lower states, in our DFT code, 2 runs (96 to 97 atoms): 15 to 39 s each on one H200.", "DD-RSH-CAM relaxation, with a search for lower states, in our DFT code, 4 runs (96 to 97 atoms): 25 to 54 s each on one H200.", "DD-RSH-CAM band edges of the host in our DFT code (12 atoms): 36 s on 16 vCPUs (AMD EPYC).", "DD-RSH-CAM relaxation of the host's own cell in our DFT code (12 atoms): 129 s on 8 vCPUs (AMD EPYC).", "DD-RSH-CAM band edges of the host in our DFT code (12 atoms): 186 s on 8 vCPUs (Intel Xeon).", "HSE06 relaxation, with a search for lower states, in our DFT code (97 atoms): 34 s on one H100.", "HSE06 relaxation, with a search for lower states, in our DFT code (97 atoms): 2,589 s on 8 vCPUs (Intel Xeon).", "DD-RSH-CAM relaxation, with a search for lower states, in our DFT code (97 atoms): 45 s on one H100.", "DD-RSH-CAM relaxation, with a search for lower states, in our DFT code (97 atoms): 1,668 s on 8 vCPUs (AMD EPYC).", "HSE06 single point of a reference in our DFT code (2 atoms): 5 s on 8 vCPUs (AMD EPYC).", "r²SCAN single point, with a search for lower states, in our DFT code, 3 runs (96 to 97 atoms): 79 to 129 s each on 8 vCPUs (AMD EPYC, AMD EPYC 9755).", "r²SCAN single point of a reference in our DFT code (2 atoms): 5 s on 8 vCPUs (AMD EPYC)."]}